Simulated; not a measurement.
{"film": "amorphous In–Zn oxide (In:Zn = 5:1)", "defect": "an oxygen vacancy", "method": "Plane-wave PAW DFT in VASP 6.6.1, with the potentials In_d, Ga_d_GW, Zn, O and H, at 450 eV, in a periodic amorphous cell of about 72 metal atoms, made self-consistent at the one k-point (¼, ¼, ¼). Each run begins with a rough one in PBEsol, which in a charged cell gives a BRMIX warning, as it starts from neutral atoms. Every run is a single point at a structure that r²SCAN relaxed in our DFT code, in a cell that a learned potential had quenched. A defect's structure is a minimum from a search about one site. It needn't be the lowest there, nor its charge the stable one. The cell has one defect for about 100 O, and a uniform background cancels any charge. Its O are matched to the perfect film's by the least movement, which also names any vacant site, and a distance from the defect is from the nearest of that site and its H. r²SCAN and LAK are meta-GGAs, and HSE06 is a screened hybrid. A shift is a core electron's binding energy, as XPS sees it, less its element's mean in the perfect cell. An initial-state shift has no hole, and is that of the depth of r²SCAN's 1s level, for the metals too. A shift with the hole comes from the cost in total energy of taking an electron from one atom's O 1s, In 3d, Ga 2p or Zn 2p shell and out of the cell, while the valence electrons relax, without spin, and the atoms and the other core electrons are held. That cost less the 1s level's depth is set against its mean over eight O, or two atoms of that metal, drawn at random from the perfect cell, and the difference is added to the initial-state shift. A defect's cell is aligned with the perfect one on the levels of the half of the atoms that lie furthest from the defect. The atoms described are any hydroxyl's O, the nearest metal to any H on metal and, where electrons are trapped, the nearby metal or pair of metals whose spheres gain most s electrons in r²SCAN. Beside an H, those must also match the metals that hold the electrons in our DFT code. If that leaves no O or no metal, the most changed one is added, which is that within 4 Å whose 1s level the defect moves most, up or down. In, Ga and Zn count as bonded to O within 2.65, 2.35 and 2.5 Å, and to H within 2.45, 2.2 and 2.25, and H to O within 1.3.", "film's_making": "The film is modelled by 7 cubic, periodic and stoichiometric cells of 174 atoms, with no surface and no hydrogen of their own. A learned potential cooled each from a melt, at 30 K/ps from 1,900 to 700 K, at no pressure. Most compositions were cooled more slowly, but those like this one then tend to crystallise. 1 more of this film's cells was dropped for beginning to crystallise. r²SCAN relaxed the cells to zero pressure, though a cube keeps a shear stress of about 1 GPa, and aged them: it put a vacancy (neutral, and +2) or a proton at each O, or a hydride beside each metal atom, relaxed, undid that and relaxed again, and kept any form that was over 0.04 eV lower with no O–O or metal–metal bond. A wider search can still find lower ones. A sputtered or ALD film isn't made so, and its structure may differ.", "known_errors": "An initial-state shift can have the wrong sign beside a defect: in our first 450 or so defects, r²SCAN's hole added 0.4 to 1.0 eV at a hydroxyl, and took 0.3 to 1.0 eV from a metal with trapped electrons, 0.2 ± 0.1 from a hydride's metal and 0.1 ± 0.2 from an O beside a vacancy. Beside a charged defect that was alone, with no free carriers, the shifts would be roughly 0.2 eV higher for each positive charge and lower for each negative one, which can be 100% of them, and that isn't added. The few drawn atoms leave the zero of the shifts with a hole unsure by about 0.04 eV, or 8% of a shift of 0.5 eV. In five defects' cells, a cutoff of 600 eV or four k-points moved r²SCAN's shifts by at most 0.01 eV, or 2% of their mean size. Between gases, such shifts were within about 5% of those of PySCF with all electrons, though each metal had only two or three gases. No larger cell was tried, and no second code has repeated a film.", "lab_check": "Against hydroxyls' measured O 1s shifts in eight crystalline hydroxides and oxyhydroxides, r²SCAN's were 14% (0.16 eV) off on average, mostly too small, which passes our bar of 25%. LAK's and HSE06's were 12% off. In amorphous InGaZnO₄, ZnGa₂O₄ and ZnAl₂O₄, seven separations of O 1s from a metal's line, less the same in that metal's own oxide, were 92% (0.23 eV) off in r²SCAN, which misses that bar, though the sources themselves scatter by 0.1 to 0.3 eV. The shifts of metal–metal bonds in GaSe and InSe had the right sign and were 33% too small, but are too few for a test. No shift at a vacancy or a hydride was checked.", "series": "XPS shifts: oxygen vacancies in amorphous In–Zn oxide (In:Zn = 5:1)", "cell": {"name": "cell 7, site 123", "atoms_with_no_defect": "In60 Zn12 O102", "side_Å": 13.26, "film's_density_g/cm³": 6.63}, "charge": "+2", "metals_about_the_vacant_site_in_the_perfect_film": "In3", "atoms_within_4_Å_of_the_defect_or_described_below,_by_their_numbers_in_this_cell,_xyz_in_Å": "the vacant site: 0.00 0.00 0.00; In 33: -1.77 1.08 1.10; O 79: -0.34 -0.24 2.39; O 124: -0.05 2.27 0.95; In 10: 0.48 -1.95 1.43; O 139: -0.37 -1.19 -2.29; In 24: 0.67 0.56 -2.63; O 145: -0.59 -2.80 -0.21; O 169: -2.84 -0.52 0.32; O 114: 2.09 -2.23 0.11; In 13: -2.20 -1.88 -1.32; O 115: 2.58 0.32 -1.88; In 27: 0.94 1.50 2.72; O 110: 0.07 2.48 -2.27; O 108: -2.74 2.02 -0.56; In 47: 3.57 -0.78 -0.24; In 56: 0.93 -3.19 -1.67", "about_this_form": ["The perfect film here is a lower form of the cell, to which the search for this defect led, though the drawn atoms are the first form's."], "atoms": [{"line": "O 1s of atom 79", "is": "the most changed O within 4 Å", "neighbours_(and_how_many_O_each_metal_has)": "In at 2.12 Å (5 O), In at 2.19 Å (4 O), In at 2.33 Å (5 O), Zn at 2.37 Å (4 O)", "from_the_defect_Å": 2.43, "in_the_perfect_film": "In at 2.14 Å (4 O), In at 2.21 Å (6 O), Zn at 2.28 Å (4 O), In at 2.33 Å (5 O)", "moved_from_there_Å": 0.69, "initial-state_shift_in_r²SCAN_eV": 1.4, "of_which_the_change_from_the_perfect_film_eV": 0.58, "shift_with_the_hole_eV": {"r²SCAN": 1.04, "LAK": 1.1, "HSE06": 1.14}}, {"line": "In 3d of atom 10", "is": "the most changed metal within 4 Å", "neighbours": "O at 2.06, 2.10, 2.12, 2.14 and 2.32 Å; nearest metal In at 3.16 Å", "from_the_defect_Å": 2.47, "in_the_perfect_film": "O at 2.12, 2.13, 2.15, 2.17, 2.21 and 2.57 Å; nearest metal In at 3.28 Å", "moved_from_there_Å": 0.32, "initial-state_shift_in_r²SCAN_eV": 0.65, "of_which_the_change_from_the_perfect_film_eV": 0.48, "shift_with_the_hole_eV": {"r²SCAN": 0.59, "LAK": 0.59, "HSE06": 0.66}}], "other_atoms_within_4_Å": {"columns": "the atom (and its neighbours), its distance from the defect in Å, its initial-state shift in r²SCAN, and the change in that from the perfect film, in eV", "rows": ["In 33 (5 O) 2.35 0.54 0.33", "O 124 (In4) 2.46 0.28 0.17", "O 139 (In4) 2.61 0.34 0.27", "In 24 (4 O, was 5 O) 2.77 0.87 0.44", "O 145 (In4) 2.87 0.16 0.45", "O 169 (In4) 2.91 0.31 0.21", "O 114 (In4) 3.06 0.78 0.31", "In 13 (6 O) 3.18 -0.29 0.01", "O 115 (In3Zn) 3.21 1.09 0.22", "In 27 (4 O) 3.24 0.85 0.24", "O 110 (In3) 3.37 0.63 0.24", "O 108 (In4) 3.46 0.26 0.07", "In 47 (5 O) 3.66 0.51 0.04", "In 56 (6 O) 3.72 0.02 0.28"]}, "initial-state_shifts_in_r²SCAN_of_the_cell's_101_O": {"mean_change_from_the_perfect_film_of_the_9_within_4_Å_eV": 0.28, "greatest_eV": {"here": 1.4, "at_the_same_sites_in_the_perfect_film": 0.87}, "number_over_+0.8_eV": {"here": 5, "at_the_same_sites_in_the_perfect_film": 2}}, "rough_addition_to_the_shifts_beside_the_defect_if_it_were_alone,_with_no_background_or_free_carriers,_as_a_point_charge_in_the_film's_calculated_static_permittivity_eV": 0.33, "mean_seconds_for_one_hole_on_16_vCPUs,_with_the_last_two_starting_from_r²SCAN's_orbitals": {"the start in PBEsol": 262, "r²SCAN": 331, "LAK": 468, "HSE06": 2204}, "run_times": ["r²SCAN ground state, with core levels and field gradients, in VASP, 2 runs (173 to 174 atoms): 502 to 725 s each on 16 vCPUs (AMD EPYC, Intel Xeon).", "single points with a core hole in r²SCAN, then LAK, then HSE06, in VASP, 2 runs (173 atoms): 2,936 to 3,596 s each on 16 vCPUs (AMD EPYC, Intel Xeon).", "LAK ground state, with core levels and field gradients, in VASP (173 atoms): 602 s on 16 vCPUs (Intel Xeon).", "HSE06 ground state, with core levels and field gradients, in VASP (173 atoms): 2,816 s on 16 vCPUs (Intel Xeon)."]}